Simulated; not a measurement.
{"formula": "Ba2Rh3", "space_group": "Cmce", "property": "optical response and colour of a metal", "method": {"name": "r²SCAN", "program": "dft", "known_error": "In our tests on 21 metals, its reflectance near 633 nm missed the measured one by 4 percentage points in the median, but by 19 to 28 in copper, TiN and AuAl₂, and in an earlier test by 38 in VN."}, "notes": ["The spectrum is that of independent particles, without local fields or spin–orbit coupling. The free electrons' damping isn't calculated, but taken as 0.1 eV. The transitions between bands are smeared by 0.1 eV, and their lifetimes, which would smooth peaks and dips, are left out.", "A reflectance is a flat surface's at normal incidence, and the colour is that of its mirror reflection in daylight. They and ε are means over polarisations. The film is free-standing and has that mean ε, and the sunlight is AM1.5G. The sphere is far smaller than the wavelength, and a value for a range is a mean over photon energy.", "The lowest plasmon is taken as the first energy at which ε₁ rises through zero with an ε₂ under 2, or under 5 if that zero is sharp. The strongest peak of energy loss can lie far higher. Over 8 eV ε₁ often grazes zero, so the plasmon can be many eV wide, and another zero could have counted. Its energy hasn't been tested against measurement."], "values": {"unscreened_plasma_energy_of_free_electrons_eV": 2.95, "least_unscreened_plasma_energy_over_polarisations_eV": 0.96, "polarisation_of_plasmon_and_onset": "along a", "lowest_plasmon_eV": 9.35, "interband_onset_eV": null, "reflectance_percent": {"450 nm": 50, "550 nm": 53, "633 nm": 56, "650 nm": 57}, "permittivity_at_633_nm": {"ε1": 0.82, "ε2": 17}, "interband_ε2": {"0.5 eV": 60, "0.75 eV": 47, "1 eV": 33, "1.25 eV": 21, "1.5 eV": 17, "2 eV": 16, "3 eV": 14, "5 eV": 5.8}, "colour_CIELAB": {"L*": 78, "a*": 2, "b*": 3, "C*": 3}, "sunlight_absorbed_by_an_opaque_piece_percent": 43, "daylight_through_a_10_nm_film_percent": 29, "width_of_hyperbolic_range_eV": 0.0, "absorption_of_a_small_sphere_in_water_um2_per_um3": {"400 to 700 nm": 16, "700 to 1350 nm": 4.1}, "mean_interband_ε2_from_800_to_2500_nm": 34}, "structure": {"cell": {"a": 5.433, "b": 11.072, "c": 8.116}, "sites": [["Ba", "8f", 0, 0.1563, 0.4061], ["Rh", "4a", 0, 0, 0], ["Rh", "8e", 0.25, 0.4223, 0.25]], "relaxed_in": "r²SCAN", "starting_structure": "a calculated one from the Open Quantum Materials Database"}, "ground_state": {"method": "r²SCAN", "program": "dft", "energy_above_hull_meV_per_atom": 3, "magnetic_order": "none"}, "notes_on_the_results": {"notes": ["The free electrons' plasma energy is 2.95 eV (4.3 along a, 1.0 along b and 2.5 along c). The plasmon is given for light polarised along a, where the crystal conducts best. With the transitions between bands, the lowest plasmon lies at 9.35 eV, where that polarisation's ε₁ rises through zero and ε₂, with the free electrons' part, is 1.4.", "For light polarised along a, the ε₂ of the transitions between bands is already over 1 at 0.3 eV, the lowest energy that is looked at, so no onset is given. A clear window, in which it stays under 1 just above the plasmon, is looked for only where the plasmon lies under 5 eV.", "At 633 nm, by axis, ε is −9.0 + 15i along a, 17 + 16i along b and −5.7 + 20i along c. Depending on the polarisation, it reflects 64% along a, 46% along b and 60% along c, a contrast of 18 points.", "The absorption of a small sphere of it in water has no strong, clear peak between 0.5 and 5 eV, but rises to 92 μm² per μm³ by 5 eV. The sphere's plasmon needs ε₁ near −3.5 and a small ε₂.", "From 0.3 eV, the lowest energy that is looked at, to 3.41 eV, ε₁ is negative for one polarisation and positive for another. But to count as hyperbolic it has to be larger in size than ε₂ in both, and no such range is 0.05 eV wide. Within that stretch it comes nearest at 0.30 eV, where ε is −134 + 140i along a, 13 + 7.1i along b and 37 + 127i along c."]}, "run_times": {"this_property": ["r²SCAN single point with independent-particle optics (10 atoms, 240 k-points, 120-point k-mesh for the optics, 191 bands, k·p interpolation between the k-points): 2.5 min on 4 vCPUs (AMD EPYC)."]}}